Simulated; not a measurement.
{"formula": "Li15Pd4", "space_group": "I-43d", "property": "phonon-limited electrical resistivity", "method": {"name": "Harmonic phonons and their coupling to the electrons by linear response in r²SCAN, without spin–orbit coupling, and then the Boltzmann equation, whose result our own script scales to the converged plasma energy", "program": "dft", "known_error": "In our tests it gave 0.35 to 1.6 times the measured resistivities of 37 compounds, and typically 0.85 times."}, "notes": ["The mesh of phonons stands for a supercell 18 Å wide. The electrons' smearing of 0.4 eV, with which the phonons were calculated, can hide a weak charge-density wave. For the sums over the Fermi surface, the phonons and their coupling were interpolated onto a much denser mesh.", "The wire is a square one along an edge of the cubic cell, whose walls scatter every electron diffusely. Wires in other directions may differ: in our two tests on cubic metals, they gave up to 7% more in NiAl, and about twice as much in ReO₃.", "In our tests on 20 superconductors, λ in r²SCAN was typically 1.5 times the value inferred from experiment."], "caution": "Some of these results are doubtful; see the notes after them.", "structure": {"cell": {"a": 10.6}, "sites": [["Li", "12a", 0.375, 0, 0.25], ["Li", "48e", 0.0398, 0.38, 0.1545], ["Pd", "16c", 0.2049, 0.2049, 0.2049]], "relaxed_in": "r²SCAN", "starting_structure": "a calculated one from the Materials Project"}, "values": {"resistivity_300K_microohm_cm": 30, "resistivity_rise_300K_percent_per_K": 0.39, "resistivity_77K_microohm_cm": 4.0, "resistivity_of_8nm_wire_along_best_of_three_axes_300K_microohm_cm": 60, "current_weighted_mean_free_path_300K_nm": 8.1, "drude_lifetime_300K_fs": 16, "electronic_thermal_conductivity_by_wiedemann_franz_300K_W_per_m_K": 24, "plasma_energy_eV": 3.1, "root_mean_square_fermi_speed_1e6_m_per_s": 0.45, "states_of_both_spins_at_fermi_level_per_eV_per_atom": 0.3, "electron_phonon_coupling_lambda": 0.28, "transport_electron_phonon_coupling": 0.29, "phonon_energy_below_which_half_of_the_transport_coupling_lies_meV": 22, "phonon_energy_below_which_half_of_the_resistivity_at_77K_lies_meV": 9.1}, "ground_state": {"method": "r²SCAN", "program": "dft", "energy_above_hull_meV_per_atom": 0, "magnetic_order": "none"}, "notes_on_the_results": {"notes": ["The density of states is averaged over much less than 0.1 eV, and a mean over that range differs from it.", "In μΩ cm, the resistivity is 1207 times the transport coupling, λ_tr, over the square of the plasma energy in eV, times 0.91 for how fully 300 K excites the phonons, and times 0.95 for the rest: the current favours the states that scatter least, and the bands change within kT of the Fermi level. The rise with temperature and the value at 77 K are by Ziman's formula, which at 77 K lay 10 to 80% above the full Boltzmann equation in our tests.", "The mean free path isn't scaled to the converged plasma energy, and its convergence with the mesh for the Fermi surface wasn't checked. With an eighth of the points on the mesh for the Fermi surface, the resistivity comes out 2% lower, and the wire's differs by 1%. The full mesh's density of states is within 3% of the converged one. The phonons' own mesh wasn't refined."]}, "run_times": {"this_property": ["r²SCAN single point (38 atoms, 3×3×3 k-mesh): 19 s on 4 vCPUs (Intel Xeon).", "r²SCAN single point (38 atoms, 6×6×6 k-mesh): 19 s on 16 vCPUs (Intel Xeon).", "r²SCAN relaxation (38 atoms, 4×4×4 k-mesh, 2 steps): 7 s on 16 vCPUs (AMD EPYC).", "r²SCAN DFPT electron–phonon coupling with its ground state, Boltzmann resistivity and Eliashberg equations (38 atoms, 4×4×4 k-mesh, 2×2×2 q-mesh, 10×10×10 fine k- and q-mesh): 46 min on 60 vCPUs (Intel Xeon).", "Together these used 46 vCPU-hours."]}}